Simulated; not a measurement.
{"property": "adsorption energy", "adsorbate": "NH3", "adsorbate_name": "ammonia", "adsorbate_formula": "H3N", "surface": "bare Au(111)", "series": ["Adsorption of the hydrides of C, N, O and F on bare Au(111), changing the element", "Adsorption of NHx on bare Au(111), changing the number of H", "Adsorption of NH3 on the close-packed faces of bare metals, changing the metal"], "definition": "The energy of the slab with one adsorbate, less those of the relaxed clean slab and the free adsorbate, so that a negative one means binding. It has no zero-point, thermal or spin–orbit term.", "method": "Plane-wave PAW DFT, with a dipole correction and Gaussian smearing of 0.2 eV, extrapolated to none. r²SCAN+rVV10 relaxed the slabs at a cutoff of 570 eV with a shifted 2×2 mesh, and their energies are single points with a shifted 4×4 mesh. rev-vdW-DF2, vdW-DF2 and RPBE each relaxed the lowest structure and its references again, with no search of its own (so a looser form may be lower in it) and with the slab scaled to its own lattice, at 510 eV (570 for vdW-DF2). The free adsorbate is in a box, at Γ with 0.01 eV of smearing. The DFT code's cutoffs are the middle of a smooth edge, and its single points have its search for lower electronic states. The slab's runs have no spin.", "slab": "The slab was cut from the bulk crystal, with 4 atomic layers. The lowest 2 are held at the bulk's places. Its cell has 64 Au, and one adsorbate on one side, which is 0.86 per nm².", "search": "The learned potential PET-MAD with D3 and another learned potential proposed poses from 208 starts and 48 further moves. DFT took a few steps in 10 trials, and went on to relax 3. The search was for the whole molecule, and didn't look for its reactions, whose products may lie much lower. Starts were put in contact, so a barrier may lie between the gas and a structure here.", "known_errors": "Against 16 measured energies of NH₃ and small organic molecules on Cu, Ag, Au and Pt, r²SCAN+rVV10 failed our check. It missed them by 0.22 eV on average (31% of their mean), always binding too strongly, and changes between like cases by 0.22 eV (42%). The other methods' errors in the energies were 11% in rev-vdW-DF2, 34% in vdW-DF2 and 55% in RPBE (4 cases). Against the RPA on its own structures, on Cu, Ru, Mo and TiN, r²SCAN+rVV10 bound molecules more strongly by 0.42 eV on average (44%, in 38 cases), and atoms and radicals by 0.45 eV (12%, in 17). rev-vdW-DF2 did so by 21% and 13%. In 70 random cases, two searches that were at least as thorough as this one differed by over 0.05 eV in five (by up to 1.2 eV, or about 50%), and in a sixth only one of them found a minimum with the molecule whole. So a lower structure is missed in a few per cent or more. In 25 cases, 1.3 to 2 times the area moved the energy by 0.02 eV on average (1%), and 0.19 at most. On ten metallic faces two more held layers moved CO's and O's energies by 0.06 eV on average (2%), and by 0.13 at most.", "notes": ["The slab lacks the real face's herringbone reconstruction."], "adsorption_energy_eV": {"r²SCAN+rVV10": -0.67, "rev-vdW-DF2": -0.6, "vdW-DF2": -0.46, "RPBE": -0.18}, "agreement": "The 4 functionals agree on the sign. They span 0.49 eV, or 73% of r²SCAN+rVV10's value.", "in_r²SCAN+rVV10": {"geometry": {"about": "A bond here is a distance within 0.4 Å of the sum of two covalent radii, or 0.3 Å with H.", "binding": "Its N is bonded to 1 Au of the surface.", "bonds_to_the_surface": {"adsorbate N (which had bonds to 3 H) to surface Au": {"ang": [2.33], "bond_index_ICOBI": [0.2]}}, "height_of_its_lowest_N_over_the_outermost_Au_ang": 2.37, "its_most_changed_bonds_free_and_adsorbed_ang": {"N–H": [[1.013, 1.013], [1.013, 1.013], [1.013, 1.013]]}, "angles_free_and_adsorbed_deg": {"at its bonded N": [[106.4, 106.5, 106.5], [109.1, 109.1, 109.1]]}, "largest_move_in_the_slab_but_for_H_ang": {"Au": 0.04}, "shortest_distance_to_its_periodic_images_ang": 10.01}, "parts_of_the_energy_eV": {"straining_the_slab": 0.03, "straining_the_adsorbate": 0.01, "joining_the_two_in_those_shapes": -0.71}, "rVV10's_term_within_the_whole_eV": -0.18, "bader_charges_e": {"net_on_the_adsorbate's_atoms": 0.17, "at_its_closest_bonds_before_and_after": {"adsorbate N (which had bonds to 3 H)": [-1.05, -1.05], "surface Au": [-0.03, 0.11]}}, "dipole_of_the_free_adsorbate_debye": 1.5, "work_function_clean_and_covered_eV": [5.26, 4.4], "d_band_centre_of_the_clean_site_from_the_fermi_level_eV": {"Au": -3.66}, "vibrations": {"about": "Harmonic and unscaled. The slab is fixed. Modes against the surface are rough, and those under 100 cm⁻¹ aren't listed.", "free_per_cm": [3594, 3594, 3467, 1668, 1667, 1039], "adsorbed_per_cm": [3590, 3588, 3449, 1637, 1636, 1094, 498, 497, 237], "change_of_zero_point_energy_on_adsorption_eV": 0.08}, "structure": {"about": "In Å, from the slab's nearest atom, with z along the outward normal.", "cell_ang": [[11.597, 0.0, 0.0], [-5.799, 10.044, 0.0], [0.0, 0.0, 24.0]], "adsorbate": ["N 0.01 0.00 2.33", "H 0.70 -0.67 2.67", "H 0.25 0.92 2.68", "H -0.90 -0.26 2.68"], "nearest_atoms_of_the_slab": ["Au 0.00 0.00 0.00", "Au 1.48 -2.54 -0.05", "Au 1.47 2.54 -0.05", "Au -2.93 -0.01 -0.05", "Au 2.94 -0.01 -0.05", "Au -1.47 -2.54 -0.05", "Au -1.46 2.54 -0.05", "Au 4.36 -2.52 -0.03", "Au 0.00 5.03 -0.03", "Au -4.36 -2.52 -0.03"]}}, "as_the_other_functionals_relaxed_it": {"rev-vdW-DF2": {"lattice_longer_by_percent": 0.8, "bond_from_its_N_to_Au_ang": 2.35}, "vdW-DF2": {"lattice_longer_by_percent": 6.2, "binding": "Its N is near enough to the surface's Au for a long or partial bond.", "distance_from_its_N_to_Au_ang": 2.47}, "RPBE": {"lattice_longer_by_percent": 2.4, "binding": "Its N is near enough to the surface's Au for a long or partial bond.", "distance_from_its_N_to_Au_ang": 2.48}}, "orbital_levels_from_the_vacuum_eV": {"about": "An empty level within 1.2 eV of the vacuum is left out.", "r²SCAN+rVV10": {"free_adsorbate": {"highest_filled": -6.49}}}, "runs_below": "They are those on the slab with its adsorbate, and any that ran out of memory. The references' had like inputs, and are left out with their warnings. The first steps were stopped after six on purpose, which the DFT code can call a failure.", "run_times": ["relaxations with a learned potential, and not DFT (68 atoms): 12 s on one shared H100.", "search for poses with the learned potential PET-MAD-S 1.6.0 and D3 (68 atoms): 812 s on 16 vCPUs (AMD EPYC).", "r²SCAN+rVV10 first steps from several poses in the DFT code, 3 runs (68 atoms): 628 to 1,325 s each on 8 vCPUs (AMD EPYC).", "r²SCAN+rVV10 relaxation, 3 runs (68 atoms): 171 to 377 s each on 8 vCPUs (AMD EPYC).", "r²SCAN+rVV10 forces at displaced structures, for vibrations, in the DFT code (68 atoms): 2,137 s on 8 vCPUs (AMD EPYC).", "r²SCAN+rVV10 single point, 2 runs (68 atoms): 260 to 756 s each on 16 vCPUs (AMD EPYC).", "rev-vdW-DF2 relaxation (68 atoms): 273 s on 8 vCPUs (AMD EPYC).", "rev-vdW-DF2 single point (68 atoms): 109 s on 16 vCPUs (AMD EPYC).", "vdW-DF2 relaxation (68 atoms): 359 s on 8 vCPUs (AMD EPYC).", "vdW-DF2 single point (68 atoms): 168 s on 16 vCPUs (AMD EPYC).", "RPBE relaxation (68 atoms): 221 s on 8 vCPUs (AMD EPYC).", "RPBE single point (68 atoms): 118 s on 16 vCPUs (AMD EPYC)."]}